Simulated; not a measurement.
{"guest": "Rh", "face": "CsCl-type RuSi(110)", "about": "Rh in place of Si, from the face inwards. That bears on whether it gathers at the face of a growing film of RuSi, or is buried in it. The face was cut from the crystal with a = 2.93 Å, with Ru and Si outermost.", "method": "Plane-wave PAW DFT in VASP 6.6.1, with its usual datasets at 450 eV. rev-vdW-DF2 made the structures, from the proposals of the learned potential PET-MAD. RPBE, BEEF-vdW and r²SCAN+rVV10 are single points on those, with all lengths scaled to each one's own lattice. The face is an ideal one, in a small cell with no other defect, and energies are electronic unless they say otherwise. The slab is Ru36Si36, 10.4 Å thick with its lowest 24 atoms held, in a cell of 0.73 nm² by 23.9 Å. Its k-mesh is 3×3 for structures and 4×4 shifted for energies, which are extrapolated from a Gaussian smearing of 0.2 eV, and have a dipole correction. The slab's runs have no spin, and each state was tested for a magnet from one start in rev-vdW-DF2. Against rev-vdW-DF2's, lengths are +0.6% in RPBE, +0.3% in BEEF-vdW, -0.6% in r²SCAN+rVV10. The guest is counted from solid Rh, and the atom that it replaces from solid Si, which needn't be in equilibrium with this compound.", "search": "One Si atom was replaced in each of 3 of its planes. At each site, PET-MAD relaxed 32 starts up to 1.5 Å off the site, and DFT the lowest one or two that stayed within 2.4 Å of it and left the other atoms on theirs. Any structure in which whole planes of the film had slid was set aside, even if lower, since these values are for the unfaulted film. The guest may be lower between the atoms, on top of the face, or where a neighbour has filled the site, none of which is sought here, and nor is any barrier.", "known_errors": ["Our check against measurements, mostly quoted ones, had only lone atoms in pure metals, with no halogen and only two on a lattice site. It added the interstitials' zero-point energies. For the deepest H's energy against the enthalpy of solution in the bulk, in 14 cases (H), rev-vdW-DF2 was off by a mean 0.11 eV (24% of their mean size), and by 21% in the changes between them, which met our mark. The first figure is 42% in RPBE, 52% in BEEF-vdW and 23% in r²SCAN+rVV10. For the face's state against the deepest, beside the enthalpy of segregation, in 15 cases (C, S, Si and H), rev-vdW-DF2 was off by a mean 0.29 eV (23% of their mean size), and by 56% in the changes between them, which missed our mark. The first figure is 25% in RPBE, 25% in BEEF-vdW and 30% in r²SCAN+rVV10. Those on a lattice site were off by 0.70 eV (50%) and 0.75 eV (79%), against measurements that we had marked beforehand as weak.", "In random samples, the differences between a case's states and tops moved by a mean 0.01 eV (1% of their mean size) and at most 0.10 eV, in 174 cases, with two more k-points each way in rev-vdW-DF2. Lone atoms' formation energies then moved by a mean 0.01 eV (1% of their mean size) and at most 0.14 eV, in 171 cases. The Bader charges' grid wasn't tested.", "Our DFT code, a second code with its own datasets, differed on the energies between states and tops by a mean 0.02 eV (1% of their mean size) and at most 0.14 eV, in 122 cases, and in r²SCAN+rVV10 by a mean 0.02 eV (1% of their mean size) and at most 0.15 eV, in 122 cases. It didn't repeat the formation energies.", "On lattice sites, a larger slab moved those differences in rev-vdW-DF2 by a mean 0.11 eV (13% of their mean size) and at most 0.53 eV, in 18 cases, and the formation energies by a mean 0.09 eV (5% of their mean size) and at most 0.59 eV, in 20 cases.", "Between the atoms, a larger slab moved those differences in rev-vdW-DF2 by a mean 0.08 eV (4% of their mean size) and at most 0.37 eV, in 9 cases, and the formation energies by a mean 0.05 eV (4% of their mean size) and at most 0.20 eV, in 9 cases.", "With three times the starts, on the same potential, 1 of 119 states and 1 of 15 tops were new or over 0.05 eV lower."], "sites": [{"site_under_the_outermost_atoms_Å": 0.0, "the_guest_lies": "in the site", "formation_energy_eV": {"rev-vdW-DF2": 1.86, "RPBE": 1.67, "BEEF-vdW": 1.65, "r²SCAN+rVV10": 1.99, "range": "0.34 eV, 19% of their mean size", "signs": "agree"}, "energy_over_that_at_4.2_Å_eV": {"rev-vdW-DF2": -0.3, "RPBE": -0.48, "BEEF-vdW": -0.5, "r²SCAN+rVV10": -0.33, "range": "0.20 eV, 50% of their mean size", "signs": "agree"}, "in_rev-vdW-DF2": {"move_off_the_site_Å": 0.13, "height_over_the_clean_face's_outermost_atoms_Å": 0.13, "nearest_neighbours_Å": {"Si": [2.63, 2.63, 3.06, 3.06], "Ru": [2.67, 2.67, 2.68, 2.68, 2.73, 2.73]}, "bader_charge_e": -0.23, "largest_move_of_a_film_atom_Å": 0.31, "it_and_its_neighbours_Å": "Rh 0.00 0.00 0.13; Si 0.91 -2.47 0.08; Si -0.91 2.47 0.07; Ru 1.57 2.13 -0.20; Ru -1.57 -2.13 -0.20; Ru 2.59 -0.63 -0.19; Ru -2.59 0.63 -0.19; Ru -0.49 1.37 -2.17; Ru 0.50 -1.37 -2.17; Si -1.97 -0.70 -2.11; Si 1.97 0.70 -2.11"}}, {"site_under_the_outermost_atoms_Å": 2.1, "the_guest_lies": "in the site", "formation_energy_eV": {"rev-vdW-DF2": 1.95, "RPBE": 1.94, "BEEF-vdW": 1.95, "r²SCAN+rVV10": 2.12, "range": "0.18 eV, 9% of their mean size", "signs": "agree"}, "energy_over_that_at_4.2_Å_eV": {"rev-vdW-DF2": -0.21, "RPBE": -0.21, "BEEF-vdW": -0.2, "r²SCAN+rVV10": -0.2, "range": "0.01 eV, 5% of their mean size", "signs": "agree"}, "in_rev-vdW-DF2": {"move_off_the_site_Å": 0.01, "height_over_the_clean_face's_outermost_atoms_Å": -2.09, "nearest_neighbours_Å": {"Ru": [2.53, 2.53, 2.58, 2.58, 2.58, 2.59, 2.64, 2.65], "Si": [2.85, 2.85, 2.9, 2.9, 2.91, 2.91]}, "bader_charge_e": -0.15, "largest_move_of_a_film_atom_Å": 0.12, "it_and_its_neighbours_Å": "Rh 0.00 0.00 -2.09; Ru 0.52 -1.46 -0.10; Ru -0.52 1.46 -0.10; Ru -1.48 -2.12 -2.21; Ru 1.48 2.12 -2.21; Ru -2.48 0.72 -2.20; Ru 2.48 -0.72 -2.20; Ru 0.50 -1.41 -4.28; Ru -0.50 1.41 -4.28; Si -1.91 -0.67 -0.08; Si 1.91 0.67 -0.08; Si -0.97 2.74 -2.11; Si 0.97 -2.74 -2.11; Si 1.92 0.67 -4.17; Si -1.92 -0.67 -4.17"}}, {"site_under_the_outermost_atoms_Å": 4.2, "the_guest_lies": "in the site", "formation_energy_eV": {"rev-vdW-DF2": 2.16, "RPBE": 2.15, "BEEF-vdW": 2.15, "r²SCAN+rVV10": 2.32, "range": "0.17 eV, 8% of their mean size", "signs": "agree"}, "in_rev-vdW-DF2": {"move_off_the_site_Å": 0.0, "height_over_the_clean_face's_outermost_atoms_Å": -4.22, "nearest_neighbours_Å": {"Ru": [2.55, 2.55, 2.58, 2.58, 2.59, 2.59, 2.6, 2.6], "Si": [2.89, 2.89, 2.9, 2.9, 2.94, 2.94]}, "bader_charge_e": -0.18, "largest_move_of_a_film_atom_Å": 0.07, "it_and_its_neighbours_Å": "Rh 0.00 0.00 -4.22; Ru -0.49 1.42 -2.15; Ru 0.50 -1.42 -2.15; Ru 2.49 -0.70 -4.23; Ru -2.49 0.70 -4.23; Ru -1.50 -2.11 -4.23; Ru 1.50 2.11 -4.23; Ru -0.50 1.41 -6.34; Ru 0.50 -1.41 -6.34; Si -1.93 -0.68 -6.26; Si 1.93 0.68 -6.26; Si -0.97 2.74 -4.20; Si 0.97 -2.74 -4.20; Si -1.93 -0.68 -2.10; Si 1.93 0.68 -2.10"}}], "run_times": ["rev-vdW-DF2 single points on a crystal at several volumes in VASP, 3 runs (1 to 2 atoms): 361 to 395 s each on 16 vCPUs (AMD EPYC).", "RPBE single points on a crystal at several volumes in VASP, 3 runs (1 to 2 atoms): 23 to 31 s each on 16 vCPUs (AMD EPYC, Intel Xeon).", "BEEF-vdW single points on a crystal at several volumes in VASP, 3 runs (1 to 2 atoms): 242 to 431 s each on 16 vCPUs (AMD EPYC, Intel Xeon).", "r²SCAN+rVV10 single points on a crystal at several volumes in VASP, 3 runs (1 to 2 atoms): 82 to 367 s each on 16 vCPUs (AMD EPYC).", "a search with the learned potential PET-MAD, 4 runs (72 atoms): 41 to 79 s each on 16 vCPUs (AMD EPYC, Intel Xeon).", "rev-vdW-DF2 relaxation of a slab in VASP, with the learned potential PET-MAD choosing the steps, 5 runs (72 atoms): 667 to 1,193 s each on 16 vCPUs (AMD EPYC, Intel Xeon).", "rev-vdW-DF2 single point on a slab in VASP, with Bader's charges by critic2, 4 runs (72 atoms): 657 to 972 s each on 16 vCPUs (AMD EPYC, Intel Xeon).", "RPBE, BEEF-vdW and r²SCAN+rVV10 single points on a slab in VASP, 4 runs (72 atoms): 2,242 to 3,578 s each on 16 vCPUs (AMD EPYC, Intel Xeon).", "rev-vdW-DF2 test for spin in VASP, 4 runs (72 atoms): 1,962 to 5,397 s each on 16 vCPUs (AMD EPYC)."]}